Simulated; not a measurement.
{"formula": "Ba2HoCu4O8", "space_group": "Cmmm", "property": "relaxed structure and formation energy", "method": {"name": "r²SCAN", "program": "our DFT code", "known_error": "On compounds of trivalent lanthanides with 4f in the core in our tests, it missed measured volumes by 1.5% and five formation enthalpies by 0.1 eV per atom on average. Its competing phases and elements may have used any of our builds. Put on one zero, their energies agreed within 0.13 meV per atom in nine of ten, but about one magnetic run in fifty ended in another state."}, "notes": ["A learned potential took the relaxation's first steps, and DFT finished it. No distortion of lower symmetry was looked for, except any that an order of spins or orbitals brings, so the crystal may be unstable against one.", "The hull is built from a list of measured and predicted phases of these elements, in the same method. Most of those were relaxed by a learned potential and then loosely by DFT, which in a few left the potential's cell as it was.", "The states at the Fermi level are averaged over about 0.1 eV.", "A label such as Cu1 counts that element's sites, in the structure's order.", "The formation energy is relative to bcc Ba, hcp Ho (taken without spin, though weak 5d moments would lower that metal by about 20 meV per atom in r²SCAN with 4f frozen), fcc Cu and O₂ molecules.", "Our list of phases has no other structure of this formula, so none was compared.", "Ho is calculated as trivalent, with its 4f electrons held in the core, so their moment and levels are left out. Its PAW file is pslibrary's, regenerated with an added f projector that was set by agreement with VASP.", "Holding 4f in the core leaves false steps in formation energy from one lanthanide to the next. In our tests against measurement, and relative to La₂O₃, the sesquioxides in plain r²SCAN are bound too weakly by 0.4 eV for each Pr, 0.25 for Nd and 0.1 for Sm, and too strongly by up to 0.1 for Tb to Er and 0.2 for Tm. Gd's and Lu's, with 4f in the valence, are 0.15 and 0.2 too weak on that scale. The steps are smaller in alloys. The energy above the hull mostly cancels these steps. A frozen 4f shell overstates the lanthanides' contraction.", "Without a U, r²SCAN can turn an insulating oxide or halide with moments into a metal.", "r²SCAN can give a metal moments that are too large, or that the real one lacks, and can choose the wrong order."], "structure": {"cell": {"a": 3.849, "b": 27.079, "c": 3.847}, "sites": [["Ba", "4i", 0, 0.1349, 0], ["Ho", "2a", 0, 0, 0], ["Cu", "4j", 0, 0.2872, 0.5], ["Cu", "4j", 0, 0.4397, 0.5], ["O", "4i", 0, 0.4478, 0], ["O", "4j", 0, 0.0519, 0.5], ["O", "4j", 0, 0.2182, 0.5], ["O", "4j", 0, 0.3545, 0.5]], "relaxed_in": "r²SCAN", "before_relaxation": {"source": "a calculated one from the Materials Project", "space_group": "Cmmm", "cell": {"a": 3.894, "b": 27.473, "c": 3.879}, "sites": [["Ba", "4i", 0, 0.1355, 0], ["Ho", "2a", 0, 0, 0], ["Cu", "4j", 0, 0.2874, 0.5], ["Cu", "4j", 0, 0.4391, 0.5], ["O", "4i", 0, 0.4484, 0], ["O", "4j", 0, 0.0515, 0.5], ["O", "4j", 0, 0.2185, 0.5], ["O", "4j", 0, 0.3548, 0.5]]}}, "values": {"formation_energy_eV_per_atom": -1.91, "energy_above_hull_meV_per_atom": 0, "band_gap_eV": 0.0, "states_at_fermi_level_per_eV_per_atom": 0.15, "unenhanced_sommerfeld_coefficient_mJ_per_K2_per_mol_of_atoms": 0.35, "density_g_per_cm3": 6.81, "volume_Å3_per_atom": 13.37, "magnetic_order_without_4f_moments": "antiferromagnetic", "kind_of_order_is_decided_in_this_method": true, "net_moment_without_4f_moments_μB_per_formula_unit": 0.0, "dimensions_of_bonding": 3, "is_polar": false, "nearest_neighbours_Å": {"Cu–O": 1.82, "Ho–O": 2.38, "Ba–O": 2.74}, "neighbours": {"Ba": "10 O (4 at 2.74, 2 at 2.95 and 4 at 2.96 Å)", "Ho": "8 O (4 at 2.38 and 4 at 2.39 Å) [HoO₈ cube]", "Cu1": "4 O (1 at 1.82, 1 at 1.87 and 2 at 1.93 Å) [CuO₄ square, angles 86 to 94°]", "Cu2": "5 O (4 at 1.94 and 1 at 2.31 Å) [CuO₅ square pyramid]", "O1 and O2": "2 Cu at 1.94 Å (166 to 167° apart), 2 Ho at 2.38 to 2.39 Å and 2 Ba at 2.95 to 2.96 Å", "O3": "3 Cu (1 at 1.87 and 2 at 1.93 Å) and 2 Ba at 2.96 Å", "O4": "2 Cu at 1.82 and 2.31 Å (180° apart) and 4 Ba at 2.74 Å"}, "shortest_distances_of_other_pairs_Å": {"Cu–Cu": 2.79, "Ho–Cu": 3.17, "Ba–Cu": 3.39, "Ba–Ho": 3.65, "Ba–Ba": 3.85, "Ho–Ho": 3.85}, "lowest_mixture_of_other_formulas": [{"formula": "Ba2Cu3O6", "space_group": "P2/m", "share_of_atoms": 0.293, "formation_energy_eV_per_atom": -1.609, "structure_is_from": "Alexandria"}, {"formula": "CuO", "space_group": "C2/c", "share_of_atoms": 0.24, "formation_energy_eV_per_atom": -0.771, "structure_is_from": "the Materials Project"}, {"formula": "BaHo2CuO5", "space_group": "Pnma", "share_of_atoms": 0.24, "formation_energy_eV_per_atom": -3.037, "structure_is_from": "the Materials Project"}, {"formula": "Ba4HoCu3O9", "space_group": "Pm-3n", "share_of_atoms": 0.227, "formation_energy_eV_per_atom": -2.287, "structure_is_from": "the Materials Project"}], "energy_above_that_mixture_meV_per_atom": -6}, "measured": ["Measured: density 6.7 g/cm³."], "notes_on_the_results": {"notes": ["Through its 10 O, Ba shares faces with 4 Ba, 1 Ho and 4 Cu, edges with 4 Cu, and corners with 4 Ba, 4 Ho and 2 Cu. Through its 8 O, Ho shares faces with 2 Ba, edges with 4 Ho and 8 Cu, and corners with 8 Ba. Through its 4 O, Cu1 shares edges with 4 Ba and 2 Cu, and corners with 2 Ba and 3 Cu (Cu–O–Cu 171 to 180°). Through its 5 O, Cu2 shares faces with 4 Ba, edges with 4 Ho, and corners with 5 Cu (Cu–O–Cu 166 to 180°).", "The relaxed crystal is itself among the listed phases, one from the Materials Project, and the Materials Project or the COD lists a sample in its space group."]}, "run_times": {"relaxation_and_ground_state": ["Our DFT code, r²SCAN single point, 8 runs (15 atoms): from 12 s (140 k-points, light settings) to 39 s (140 k-points, spin-polarised, light settings) on 4 vCPUs (AMD EPYC), summing to 4.0 min.", "Our DFT code, r²SCAN single point, 14 runs (spin-polarised): from 13 s (15 atoms, 180 k-points, light settings) to 65 s (30 atoms, 242 k-points) on 16 vCPUs (AMD EPYC), summing to 7.4 min.", "Our DFT code, r²SCAN relaxation, 3 runs (spin-polarised): from 22 s (15 atoms, 196 k-points, 5 steps) to 93 s (30 atoms, 242 k-points, 4 steps) on 16 vCPUs (AMD EPYC), summing to 2.3 min.", "Our DFT code, r²SCAN single point with band energies (30 atoms, 242 k-points, bands at 164 k-points, spin-polarised): 2.3 min on 16 vCPUs (AMD EPYC).", "Together these used 3.5 vCPU-hours."]}}